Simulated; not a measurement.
{"material": "amorphous Be₀.₆Hf₀.₄O₁.₄ on GaN", "family": "amorphous insulators on GaN and silicon carbide", "design": {"channel": "GaN", "host": "Be", "guest": "Hf", "share": 0.4, "nitrogen": 0}, "what": "one periodic stack of amorphous Be₀.₆Hf₀.₄O₁.₄ and GaN(0001), with two interfaces", "formula": "Be32Ga120Hf21H18N120O83", "method": "Quenched from the melt with the learned potential PET-MAD, and partly relaxed in r²SCAN with the channel's inner planes held. The barriers use this stack's line-up, HSE06 edges for the channel, and dielectric-dependent PBE0 edges for the vibrating glass. The channel is two mirrored halves, whose backs are capped with hydrogen and face each other across a gap.", "check_against_measurements": {"summary": "Barriers for holes were compared with 18 photoemission values from three groups, mostly of simple oxides on GaN. A change of insulator within one group's values was 0.63 eV off, against 1.03 eV for predicting no change, but among the metal oxides alone it was hardly better than predicting no change. Barriers for electrons failed the same check (1.6 eV off, no better than no change), and oxynitrides, the interface's own dipole and the other properties are unchecked.", "properties": {"barrier for holes": {"bar": "missed, with an error in a change of 0.63 eV, where 0.5 was allowed and predicting no change gives 1.03", "least_change_taken_as_resolved": "0.65 eV"}}, "failed": {"barrier for electrons": "an error in a change of 1.63 eV, against a bar of 0.50 and 1.60 for predicting no change"}}, "known_limit": "Against 12 measured cases on GaN and SiC, ten of this method's conduction edges were within about 0.8 eV, as often high as low. MgO's was about 3 eV too low, and that of an oxide of Al and Ti 1.5 eV too high. So a change in the barrier for electrons between insulators was no better than predicting none.", "caveats": ["By our own rule, a cell is partly crystallised if its cations' strongest Bragg peak is over half a perfect crystal's. Glassy ones have 0.15 to 0.4 of it, and some lie between.", "The hybrid's gaps of these glasses can miss those of real films by about 2 eV either way. Silica's is 9.9 eV against a measured 8.9 (Afanas'ev and Stesmans, 2000), and MgO's barriers on GaN are 2.3 eV for holes and 0.1 for electrons, against a measured 1.2 and 2.8 (Supardan and colleagues, 2019)."], "quench_ps": 14.4, "partly_crystallised": false, "strongest_bragg_peak_of_the_cations": 0.169, "barriers_ev": {"electrons": 2.676, "holes": 1.124}, "r2scan_gap_at_one_k_point_ev": 2.215, "largest_force_left_ev_angstrom": 0.05, "structure_from_learned_potential": {"lattice_angstrom": [[9.567, 5.524, 0.0], [-9.567, 5.524, 0.0], [0.0, 0.0, 44.539]], "sites_fractional": [["Ga", 0.0, 0.5009, 0.6298], ["Ga", 0.1685, 0.8296, 0.6297], ["Ga", 0.006, 0.0011, 0.6305], ["Ga", 0.1738, 0.3276, 0.6293], ["Ga", 0.3324, 0.6652, 0.6296], ["Ga", 0.3401, 0.1662, 0.6287], ["Ga", 0.5037, 0.5033, 0.6299], ["Ga", 0.6666, 0.8308, 0.633], ["Ga", 0.4999, 0.9938, 0.6275], ["Ga", 0.672, 0.3355, 0.6269], ["Ga", 0.833, 0.6661, 0.6273], ["Ga", 0.8439, 0.1723, 0.6334], ["N", 0.1666, 0.6626, 0.6146], ["N", 0.3348, 0.9967, 0.6147], ["N", 0.1718, 0.1628, 0.6142], ["N", 0.335, 0.4995, 0.6155], ["N", 0.5023, 0.8286, 0.6156], ["N", 0.5042, 0.3368, 0.6153], ["N", 0.6672, 0.6703, 0.6148], ["N", 0.8342, 0.9999, 0.6185], ["N", 0.6727, 0.1646, 0.6163], ["N", 0.8372, 0.5011, 0.6138], ["N", 0.0023, 0.8338, 0.616], ["N", 0.007, 0.3351, 0.6166], ["Ga", 0.1666, 0.6658, 0.5714], ["Ga", 0.3329, 0.9993, 0.5712], ["Ga", 0.1671, 0.166, 0.5711], ["Ga", 0.3335, 0.5, 0.5718], ["Ga", 0.5007, 0.8319, 0.5717], ["Ga", 0.5001, 0.3343, 0.5714], ["Ga", 0.6661, 0.6676, 0.5715], ["Ga", 0.8328, 0.9998, 0.5731], ["Ga", 0.6683, 0.1661, 0.5719], ["Ga", 0.8345, 0.5005, 0.5707], ["Ga", 0.0008, 0.8341, 0.5718], ["Ga", 0.0008, 0.3335, 0.5723], ["N", 0.0, 0.5, 0.5573], ["N", 0.1667, 0.8333, 0.5573], ["N", 0.0, 0.0, 0.5573], ["N", 0.1667, 0.3333, 0.5573], ["N", 0.3333, 0.6667, 0.5573], ["N", 0.3333, 0.1667, 0.5573], ["N", 0.5, 0.5, 0.5573], ["N", 0.6667, 0.8333, 0.5573], ["N", 0.5, 0.0, 0.5573], ["N", 0.6667, 0.3333, 0.5573], ["N", 0.8333, 0.6667, 0.5573], ["N", 0.8333, 0.1667, 0.5573], ["Ga", 0.0, 0.5, 0.5133], ["Ga", 0.1667, 0.8333, 0.5133], ["Ga", 0.0, 0.0, 0.5133], ["Ga", 0.1667, 0.3333, 0.5133], ["Ga", 0.3333, 0.6667, 0.5133], ["Ga", 0.3333, 0.1667, 0.5133], ["Ga", 0.5, 0.5, 0.5133], ["Ga", 0.6667, 0.8333, 0.5133], ["Ga", 0.5, 0.0, 0.5133], ["Ga", 0.6667, 0.3333, 0.5133], ["Ga", 0.8333, 0.6667, 0.5133], ["Ga", 0.8333, 0.1667, 0.5133], ["N", 0.1667, 0.6667, 0.499], ["N", 0.3333, 1.0, 0.499], ["N", 0.1667, 0.1667, 0.499], ["N", 0.3333, 0.5, 0.499], ["N", 0.5, 0.8333, 0.499], ["N", 0.5, 0.3333, 0.499], ["N", 0.6667, 0.6667, 0.499], ["N", 0.8333, 1.0, 0.499], ["N", 0.6667, 0.1667, 0.499], ["N", 0.8333, 0.5, 0.499], ["N", 0.0, 0.8333, 0.499], ["N", 1.0, 0.3333, 0.499], ["Ga", 0.1667, 0.6667, 0.455], ["Ga", 0.3333, 1.0, 0.455], ["Ga", 0.1667, 0.1667, 0.455], ["Ga", 0.3333, 0.5, 0.455], ["Ga", 0.5, 0.8333, 0.455], ["Ga", 0.5, 0.3333, 0.455], ["Ga", 0.6667, 0.6667, 0.455], ["Ga", 0.8333, 1.0, 0.455], ["Ga", 0.6667, 0.1667, 0.455], ["Ga", 0.8333, 0.5, 0.455], ["Ga", 0.0, 0.8333, 0.455], ["Ga", 1.0, 0.3333, 0.455], ["N", 0.0, 0.5, 0.4406], ["N", 0.1667, 0.8333, 0.4406], ["N", 0.0, 0.0, 0.4406], ["N", 0.1667, 0.3333, 0.4406], ["N", 0.3333, 0.6667, 0.4406], ["N", 0.3333, 0.1667, 0.4406], ["N", 0.5, 0.5, 0.4406], ["N", 0.6667, 0.8333, 0.4406], ["N", 0.5, 0.0, 0.4406], ["N", 0.6667, 0.3333, 0.4406], ["N", 0.8333, 0.6667, 0.4406], ["N", 0.8333, 0.1667, 0.4406], ["Ga", 0.0, 0.5, 0.3967], ["Ga", 0.1667, 0.8333, 0.3967], ["Ga", 0.0, 0.0, 0.3967], ["Ga", 0.1667, 0.3333, 0.3967], ["Ga", 0.3333, 0.6667, 0.3967], ["Ga", 0.3333, 0.1667, 0.3967], ["Ga", 0.5, 0.5, 0.3967], ["Ga", 0.6667, 0.8333, 0.3967], ["Ga", 0.5, 0.0, 0.3967], ["Ga", 0.6667, 0.3333, 0.3967], ["Ga", 0.8333, 0.6667, 0.3967], ["Ga", 0.8333, 0.1667, 0.3967], ["N", 0.1667, 0.6667, 0.3823], ["N", 0.3333, 1.0, 0.3823], ["N", 0.1667, 0.1667, 0.3823], ["N", 0.3333, 0.5, 0.3823], ["N", 0.5, 0.8333, 0.3823], ["N", 0.5, 0.3333, 0.3823], ["N", 0.6667, 0.6667, 0.3823], ["N", 0.8333, 1.0, 0.3823], ["N", 0.6667, 0.1667, 0.3823], ["N", 0.8333, 0.5, 0.3823], ["N", 0.0, 0.8333, 0.3823], ["N", 1.0, 0.3333, 0.3823], ["H", 0.3333, 1.0, 0.3594], ["H", 0.1667, 0.1667, 0.3594], ["H", 0.3333, 0.5, 0.3594], ["H", 0.5, 0.8333, 0.3594], ["H", 0.6667, 0.6667, 0.3594], ["H", 0.6667, 0.1667, 0.3594], ["H", 0.8333, 0.5, 0.3594], ["H", 0.0, 0.8333, 0.3594], ["H", 1.0, 0.3333, 0.3594], ["Ga", 0.9912, 0.4958, 0.0025], ["Ga", 0.1633, 0.8312, 0.0019], ["Ga", 0.9967, 0.9963, 0.0013], ["Ga", 0.1617, 0.3271, 0.997], ["Ga", 0.3361, 0.6708, 0.0042], ["Ga", 0.3241, 0.153, 0.9957], ["Ga", 0.4971, 0.4941, 0.9999], ["Ga", 0.661, 0.8294, 0.0009], ["Ga", 0.5006, 0.0021, 0.0014], ["Ga", 0.6675, 0.3372, 0.0013], ["Ga", 0.8311, 0.6693, 0.0032], ["Ga", 0.8282, 0.1605, 0.999], ["N", 0.1612, 0.6618, 0.0152], ["N", 0.3312, 0.9964, 0.0145], ["N", 0.1664, 0.164, 0.0132], ["N", 0.3288, 0.4957, 0.0128], ["N", 0.5023, 0.838, 0.0165], ["N", 0.4912, 0.323, 0.0126], ["N", 0.6608, 0.6632, 0.0154], ["N", 0.8288, 0.995, 0.0148], ["N", 0.668, 0.1698, 0.0145], ["N", 0.8311, 0.5028, 0.0166], ["N", 0.9994, 0.8336, 0.0161], ["N", 0.9966, 0.3301, 0.0134], ["Ga", 0.1655, 0.6662, 0.059], ["Ga", 0.3334, 0.0006, 0.0582], ["Ga", 0.1677, 0.1667, 0.0574], ["Ga", 0.3323, 0.4981, 0.0578], ["Ga", 0.5014, 0.8348, 0.0595], ["Ga", 0.498, 0.331, 0.0574], ["Ga", 0.6656, 0.6664, 0.0588], ["Ga", 0.8327, 0.9994, 0.0583], ["Ga", 0.6677, 0.1673, 0.0583], ["Ga", 0.8331, 0.5003, 0.0596], ["Ga", 0.0002, 0.8338, 0.0593], ["Ga", 1.0, 0.3322, 0.0577], ["N", 0.0, 0.5, 0.0727], ["N", 0.1667, 0.8333, 0.0727], ["N", 0.0, 0.0, 0.0727], ["N", 0.1667, 0.3333, 0.0727], ["N", 0.3333, 0.6667, 0.0727], ["N", 0.3333, 0.1667, 0.0727], ["N", 0.5, 0.5, 0.0727], ["N", 0.6667, 0.8333, 0.0727], ["N", 0.5, 0.0, 0.0727], ["N", 0.6667, 0.3333, 0.0727], ["N", 0.8333, 0.6667, 0.0727], ["N", 0.8333, 0.1667, 0.0727], ["Ga", 0.0, 0.5, 0.1166], ["Ga", 0.1667, 0.8333, 0.1166], ["Ga", 0.0, 0.0, 0.1166], ["Ga", 0.1667, 0.3333, 0.1166], ["Ga", 0.3333, 0.6667, 0.1166], ["Ga", 0.3333, 0.1667, 0.1166], ["Ga", 0.5, 0.5, 0.1166], ["Ga", 0.6667, 0.8333, 0.1166], ["Ga", 0.5, 0.0, 0.1166], ["Ga", 0.6667, 0.3333, 0.1166], ["Ga", 0.8333, 0.6667, 0.1166], ["Ga", 0.8333, 0.1667, 0.1166], ["N", 0.1667, 0.6667, 0.131], ["N", 0.3333, 1.0, 0.131], ["N", 0.1667, 0.1667, 0.131], ["N", 0.3333, 0.5, 0.131], ["N", 0.5, 0.8333, 0.131], ["N", 0.5, 0.3333, 0.131], ["N", 0.6667, 0.6667, 0.131], ["N", 0.8333, 1.0, 0.131], ["N", 0.6667, 0.1667, 0.131], ["N", 0.8333, 0.5, 0.131], ["N", 0.0, 0.8333, 0.131], ["N", 1.0, 0.3333, 0.131], ["Ga", 0.1667, 0.6667, 0.1749], ["Ga", 0.3333, 1.0, 0.1749], ["Ga", 0.1667, 0.1667, 0.1749], ["Ga", 0.3333, 0.5, 0.1749], ["Ga", 0.5, 0.8333, 0.1749], ["Ga", 0.5, 0.3333, 0.1749], ["Ga", 0.6667, 0.6667, 0.1749], ["Ga", 0.8333, 1.0, 0.1749], ["Ga", 0.6667, 0.1667, 0.1749], ["Ga", 0.8333, 0.5, 0.1749], ["Ga", 0.0, 0.8333, 0.1749], ["Ga", 1.0, 0.3333, 0.1749], ["N", 0.0, 0.5, 0.1893], ["N", 0.1667, 0.8333, 0.1893], ["N", 0.0, 0.0, 0.1893], ["N", 0.1667, 0.3333, 0.1893], ["N", 0.3333, 0.6667, 0.1893], ["N", 0.3333, 0.1667, 0.1893], ["N", 0.5, 0.5, 0.1893], ["N", 0.6667, 0.8333, 0.1893], ["N", 0.5, 0.0, 0.1893], ["N", 0.6667, 0.3333, 0.1893], ["N", 0.8333, 0.6667, 0.1893], ["N", 0.8333, 0.1667, 0.1893], ["Ga", 0.0, 0.5, 0.2332], ["Ga", 0.1667, 0.8333, 0.2332], ["Ga", 0.0, 0.0, 0.2332], ["Ga", 0.1667, 0.3333, 0.2332], ["Ga", 0.3333, 0.6667, 0.2332], ["Ga", 0.3333, 0.1667, 0.2332], ["Ga", 0.5, 0.5, 0.2332], ["Ga", 0.6667, 0.8333, 0.2332], ["Ga", 0.5, 0.0, 0.2332], ["Ga", 0.6667, 0.3333, 0.2332], ["Ga", 0.8333, 0.6667, 0.2332], ["Ga", 0.8333, 0.1667, 0.2332], ["N", 0.1667, 0.6667, 0.2476], ["N", 0.3333, 1.0, 0.2476], ["N", 0.1667, 0.1667, 0.2476], ["N", 0.3333, 0.5, 0.2476], ["N", 0.5, 0.8333, 0.2476], ["N", 0.5, 0.3333, 0.2476], ["N", 0.6667, 0.6667, 0.2476], ["N", 0.8333, 1.0, 0.2476], ["N", 0.6667, 0.1667, 0.2476], ["N", 0.8333, 0.5, 0.2476], ["N", 0.0, 0.8333, 0.2476], ["N", 1.0, 0.3333, 0.2476], ["H", 0.3333, 1.0, 0.2705], ["H", 0.1667, 0.1667, 0.2705], ["H", 0.3333, 0.5, 0.2705], ["H", 0.5, 0.8333, 0.2705], ["H", 0.6667, 0.6667, 0.2705], ["H", 0.6667, 0.1667, 0.2705], ["H", 0.8333, 0.5, 0.2705], ["H", 0.0, 0.8333, 0.2705], ["H", 1.0, 0.3333, 0.2705], ["O", 0.1829, 0.0509, 0.8275], ["O", 0.1407, 0.1197, 0.7729], ["O", 0.9821, 0.9804, 0.9595], ["O", 0.6191, 0.7938, 0.9597], ["Be", 0.0343, 0.1705, 0.7525], ["Be", 0.9812, 0.1302, 0.9491], ["Be", 0.8148, 0.1279, 0.9216], ["Be", 0.6632, 0.6568, 0.6839], ["O", 0.1421, 0.5856, 0.7515], ["O", 0.3965, 0.1214, 0.7235], ["O", 0.9837, 0.6692, 0.7168], ["Be", 0.9063, 0.8298, 0.9457], ["Hf", 0.1551, 0.6625, 0.699], ["O", 0.6701, 0.0315, 0.8067], ["O", 0.3346, 0.3235, 0.9128], ["Hf", 0.7898, 0.6881, 0.8857], ["Be", 0.1618, 0.3706, 0.7889], ["Be", 0.2219, 0.1468, 0.8577], ["O", 0.3384, 0.3068, 0.8416], ["O", 0.9778, 0.5129, 0.9592], ["O", 0.1426, 0.8124, 0.9603], ["O", 0.926, 0.8227, 0.7536], ["O", 0.885, 0.3806, 0.7265], ["O", 0.3538, 0.7129, 0.9096], ["O", 0.6309, 0.6388, 0.9138], ["Hf", 0.2129, 0.1407, 0.6997], ["O", 0.6501, 0.8077, 0.6768], ["O", 0.8131, 0.0744, 0.8604], ["O", 0.5273, 0.577, 0.766], ["O", 0.5564, 0.3257, 0.8171], ["Be", 0.3744, 0.0314, 0.8814], ["O", 0.6819, 0.9719, 0.9085], ["O", 0.1223, 0.3828, 0.8216], ["O", 0.7535, 0.4896, 0.7696], ["O", 0.8662, 0.6102, 0.8531], ["O", 0.3903, 0.0661, 0.7949], ["Hf", 0.3601, 0.7228, 0.7631], ["O", 0.37, 0.1572, 0.6695], ["O", 0.509, 0.5345, 0.6714], ["Hf", 0.3199, 0.2113, 0.7991], ["O", 0.5024, 0.9799, 0.6692], ["O", 0.3133, 0.3919, 0.7861], ["Be", 0.0127, 0.8162, 0.7276], ["O", 0.4763, 0.3174, 0.766], ["O", 0.1233, 0.4487, 0.7051], ["O", 0.682, 0.2365, 0.7747], ["O", 0.5604, 0.8708, 0.7509], ["Be", 0.7561, 0.3569, 0.7488], ["O", 0.1128, 0.2027, 0.8662], ["O", 0.9657, 0.1492, 0.9143], ["O", 0.8378, 0.6823, 0.9615], ["O", 0.3469, 0.7258, 0.9649], ["O", 0.9037, 0.2102, 0.6745], ["Hf", 0.7102, 0.0656, 0.7604], ["O", 0.1025, 0.4702, 0.9189], ["Hf", 0.3299, 0.4832, 0.6947], ["O", 0.0044, 0.4701, 0.8617], ["Be", 0.2167, 0.3585, 0.8467], ["O", 0.6358, 0.3378, 0.722], ["O", 0.6393, 0.0692, 0.7163], ["O", 0.9485, 0.836, 0.9117], ["O", 0.2439, 0.7529, 0.8456], ["O", 0.7152, 0.3882, 0.9619], ["Be", 0.2913, 0.9605, 0.7247], ["O", 0.7873, 0.637, 0.6671], ["Hf", 0.9767, 0.9436, 0.7924], ["O", 0.61, 0.4479, 0.8735], ["Hf", 0.5171, 0.8514, 0.7021], ["Be", 0.9552, 0.3981, 0.9338], ["Be", 0.1033, 0.6388, 0.7802], ["O", 0.9706, 0.4966, 0.6722], ["Be", 0.0378, 0.4572, 0.8269], ["O", 0.3791, 0.9704, 0.9136], ["O", 0.2227, 0.312, 0.6688], ["O", 0.7671, 0.7776, 0.8003], ["Be", 0.6733, 0.7162, 0.8284], ["Hf", 0.1746, 0.663, 0.941], ["O", 0.0567, 0.1622, 0.7176], ["Hf", 0.2051, 0.6198, 0.8763], ["Hf", 0.5312, 0.4135, 0.9166], ["O", 0.5219, 0.026, 0.9598], ["O", 0.2527, 0.4672, 0.8733], ["O", 0.1495, 0.9493, 0.7191], ["Hf", 0.7302, 0.653, 0.7612], ["O", 0.0285, 0.8032, 0.8127], ["O", 0.7016, 0.6172, 0.7166], ["O", 0.8393, 0.1343, 0.959], ["Be", 0.0528, 0.4256, 0.74], ["Be", 0.4156, 0.4214, 0.7577], ["O", 0.8027, 0.5267, 0.9134], ["O", 0.686, 0.3325, 0.6683], ["Be", 0.9663, 0.1182, 0.8525], ["Be", 0.9585, 0.65, 0.8236], ["Be", 0.8296, 0.5407, 0.9486], ["O", 0.1256, 0.2798, 0.957], ["O", 0.8756, 0.0487, 0.7623], ["Be", 0.6037, 0.6561, 0.9466], ["O", 0.5481, 0.5664, 0.8266], ["Be", 0.9782, 0.1319, 0.6874], ["Be", 0.476, 0.284, 0.733], ["O", 0.4278, 0.0283, 0.8503], ["O", 0.3264, 0.8412, 0.7207], ["Hf", 0.8106, 0.4206, 0.8747], ["O", 0.1298, 0.7367, 0.9048], ["Hf", 0.5495, 0.1622, 0.6916], ["O", 0.2348, 0.7912, 0.783], ["O", 0.0315, 0.039, 0.6711], ["Be", 0.6169, 0.3608, 0.7838], ["O", 0.5475, 0.2382, 0.9222], ["O", 0.8173, 0.2918, 0.9172], ["O", 0.7254, 0.8014, 0.8615], ["Be", 0.6938, 0.2921, 0.9348], ["Be", 0.4491, 0.557, 0.7988], ["Hf", 0.1572, 0.3174, 0.9075], ["O", 0.3621, 0.3471, 0.7223], ["Be", 0.4426, 0.0938, 0.9392], ["Be", 0.7324, 0.9396, 0.8776], ["O", 0.3289, 0.6624, 0.6718], ["Be", 0.7914, 0.045, 0.826], ["O", 0.0633, 0.3223, 0.7622], ["O", 0.7144, 0.2562, 0.8513], ["Hf", 0.5779, 0.1483, 0.82], ["Hf", 0.802, 0.5106, 0.6981], ["Hf", 0.1708, 0.9368, 0.9218], ["O", 0.1634, 0.7923, 0.6691], ["Hf", 0.509, 0.8681, 0.9332], ["Be", 0.5198, 0.4224, 0.8411], ["O", 0.3782, 0.6481, 0.7997], ["O", 0.008, 0.5557, 0.8071], ["O", 0.9356, 0.0585, 0.8203], ["O", 0.4006, 0.6488, 0.7235], ["O", 0.5223, 0.5056, 0.9591], ["O", 0.3086, 0.0938, 0.9549], ["Be", 0.9619, 0.3628, 0.6919], ["O", 0.2461, 0.0581, 0.8846], ["Hf", 0.2455, 0.9011, 0.8202]]}, "structure_after_r2scan": {"lattice_angstrom": [[9.567, 5.524, 0.0], [-9.567, 5.524, 0.0], [0.0, 0.0, 44.539]], "sites_fractional": [["Ga", 0.0002, 0.5042, 0.6299], ["Ga", 0.169, 0.833, 0.6296], ["Ga", 0.0063, 0.0047, 0.6308], ["Ga", 0.1745, 0.3318, 0.6292], ["Ga", 0.3325, 0.6683, 0.6294], ["Ga", 0.3396, 0.1692, 0.6286], ["Ga", 0.5037, 0.5066, 0.6301], ["Ga", 0.6665, 0.8342, 0.6329], ["Ga", 0.5007, 0.9978, 0.6276], ["Ga", 0.6724, 0.3389, 0.627], ["Ga", 0.8329, 0.6693, 0.6273], ["Ga", 0.8443, 0.1762, 0.6333], ["N", 0.1667, 0.6656, 0.6145], ["N", 0.3355, 0.0, 0.6146], ["N", 0.1719, 0.1663, 0.6142], ["N", 0.336, 0.503, 0.6153], ["N", 0.5025, 0.8322, 0.6156], ["N", 0.5045, 0.34, 0.6153], ["N", 0.6671, 0.6732, 0.6147], ["N", 0.8347, 0.0034, 0.6184], ["N", 0.6733, 0.1683, 0.6163], ["N", 0.8374, 0.5043, 0.6138], ["N", 0.0025, 0.8371, 0.616], ["N", 0.0074, 0.3386, 0.6165], ["Ga", 0.1665, 0.6661, 0.5714], ["Ga", 0.3331, 0.9997, 0.5713], ["Ga", 0.1671, 0.1664, 0.5712], ["Ga", 0.3336, 0.5004, 0.5718], ["Ga", 0.5007, 0.8324, 0.5718], ["Ga", 0.5002, 0.3347, 0.5715], ["Ga", 0.666, 0.6678, 0.5716], ["Ga", 0.8329, 0.0002, 0.5732], ["Ga", 0.6685, 0.1666, 0.572], ["Ga", 0.8345, 0.5009, 0.5708], ["Ga", 0.0008, 0.8345, 0.572], ["Ga", 0.001, 0.3341, 0.5724], ["N", 0.0, 0.5, 0.5573], ["N", 0.1667, 0.8333, 0.5573], ["N", 0.0, 0.0, 0.5573], ["N", 0.1667, 0.3333, 0.5573], ["N", 0.3333, 0.6667, 0.5573], ["N", 0.3333, 0.1667, 0.5573], ["N", 0.5, 0.5, 0.5573], ["N", 0.6667, 0.8333, 0.5573], ["N", 0.5, 0.0, 0.5573], ["N", 0.6667, 0.3333, 0.5573], ["N", 0.8333, 0.6667, 0.5573], ["N", 0.8333, 0.1667, 0.5573], ["Ga", 0.0, 0.5, 0.5133], ["Ga", 0.1667, 0.8333, 0.5133], ["Ga", 0.0, 0.0, 0.5133], ["Ga", 0.1667, 0.3333, 0.5133], ["Ga", 0.3333, 0.6667, 0.5133], ["Ga", 0.3333, 0.1667, 0.5133], ["Ga", 0.5, 0.5, 0.5133], ["Ga", 0.6667, 0.8333, 0.5133], ["Ga", 0.5, 0.0, 0.5133], ["Ga", 0.6667, 0.3333, 0.5133], ["Ga", 0.8333, 0.6667, 0.5133], ["Ga", 0.8333, 0.1667, 0.5133], ["N", 0.1667, 0.6667, 0.499], ["N", 0.3333, 1.0, 0.499], ["N", 0.1667, 0.1667, 0.499], ["N", 0.3333, 0.5, 0.499], ["N", 0.5, 0.8333, 0.499], ["N", 0.5, 0.3333, 0.499], ["N", 0.6667, 0.6667, 0.499], ["N", 0.8333, 1.0, 0.499], ["N", 0.6667, 0.1667, 0.499], ["N", 0.8333, 0.5, 0.499], ["N", 0.0, 0.8333, 0.499], ["N", 1.0, 0.3333, 0.499], ["Ga", 0.1667, 0.6667, 0.455], ["Ga", 0.3333, 1.0, 0.455], ["Ga", 0.1667, 0.1667, 0.455], ["Ga", 0.3333, 0.5, 0.455], ["Ga", 0.5, 0.8333, 0.455], ["Ga", 0.5, 0.3333, 0.455], ["Ga", 0.6667, 0.6667, 0.455], ["Ga", 0.8333, 1.0, 0.455], ["Ga", 0.6667, 0.1667, 0.455], ["Ga", 0.8333, 0.5, 0.455], ["Ga", 0.0, 0.8333, 0.455], ["Ga", 1.0, 0.3333, 0.455], ["N", 0.0, 0.5, 0.4406], ["N", 0.1667, 0.8333, 0.4406], ["N", 0.0, 0.0, 0.4406], ["N", 0.1667, 0.3333, 0.4406], ["N", 0.3333, 0.6667, 0.4406], ["N", 0.3333, 0.1667, 0.4406], ["N", 0.5, 0.5, 0.4406], ["N", 0.6667, 0.8333, 0.4406], ["N", 0.5, 0.0, 0.4406], ["N", 0.6667, 0.3333, 0.4406], ["N", 0.8333, 0.6667, 0.4406], ["N", 0.8333, 0.1667, 0.4406], ["Ga", 0.0, 0.5, 0.3967], ["Ga", 0.1667, 0.8333, 0.3967], ["Ga", 0.0, 0.0, 0.3967], ["Ga", 0.1667, 0.3333, 0.3967], ["Ga", 0.3333, 0.6667, 0.3967], ["Ga", 0.3333, 0.1667, 0.3967], ["Ga", 0.5, 0.5, 0.3967], ["Ga", 0.6667, 0.8333, 0.3967], ["Ga", 0.5, 0.0, 0.3967], ["Ga", 0.6667, 0.3333, 0.3967], ["Ga", 0.8333, 0.6667, 0.3967], ["Ga", 0.8333, 0.1667, 0.3967], ["N", 0.1667, 0.6667, 0.3823], ["N", 0.3333, 1.0, 0.3823], ["N", 0.1667, 0.1667, 0.3823], ["N", 0.3333, 0.5, 0.3823], ["N", 0.5, 0.8333, 0.3823], ["N", 0.5, 0.3333, 0.3823], ["N", 0.6667, 0.6667, 0.3823], ["N", 0.8333, 1.0, 0.3823], ["N", 0.6667, 0.1667, 0.3823], ["N", 0.8333, 0.5, 0.3823], ["N", 0.0, 0.8333, 0.3823], ["N", 1.0, 0.3333, 0.3823], ["H", 0.3333, 1.0, 0.3594], ["H", 0.1667, 0.1667, 0.3594], ["H", 0.3333, 0.5, 0.3594], ["H", 0.5, 0.8333, 0.3594], ["H", 0.6667, 0.6667, 0.3594], ["H", 0.6667, 0.1667, 0.3594], ["H", 0.8333, 0.5, 0.3594], ["H", 0.0, 0.8333, 0.3594], ["H", 1.0, 0.3333, 0.3594], ["Ga", 0.9909, 0.4956, 0.0024], ["Ga", 0.163, 0.8309, 0.0015], ["Ga", 0.9963, 0.9955, 0.0009], ["Ga", 0.161, 0.326, 0.9969], ["Ga", 0.3357, 0.6711, 0.0036], ["Ga", 0.3236, 0.1527, 0.9955], ["Ga", 0.4962, 0.4937, 0.9998], ["Ga", 0.6602, 0.8291, 0.0005], ["Ga", 0.5003, 0.0028, 0.0009], ["Ga", 0.6668, 0.3367, 0.0011], ["Ga", 0.8305, 0.6688, 0.003], ["Ga", 0.8282, 0.16, 0.9991], ["N", 0.1609, 0.6619, 0.0151], ["N", 0.3308, 0.9961, 0.0144], ["N", 0.1658, 0.1631, 0.0131], ["N", 0.3281, 0.4959, 0.0128], ["N", 0.5019, 0.8384, 0.0162], ["N", 0.491, 0.3231, 0.0126], ["N", 0.6603, 0.663, 0.0152], ["N", 0.8287, 0.9942, 0.0147], ["N", 0.6679, 0.1697, 0.0144], ["N", 0.8306, 0.5023, 0.0165], ["N", 0.9992, 0.8331, 0.0159], ["N", 0.9965, 0.3299, 0.0135], ["Ga", 0.1655, 0.6663, 0.0588], ["Ga", 0.3334, 0.0005, 0.0581], ["Ga", 0.1676, 0.1665, 0.0573], ["Ga", 0.3321, 0.4982, 0.0576], ["Ga", 0.5014, 0.8351, 0.0592], ["Ga", 0.4978, 0.3309, 0.0573], ["Ga", 0.6655, 0.6665, 0.0586], ["Ga", 0.8326, 0.9991, 0.0582], ["Ga", 0.6675, 0.1672, 0.0582], ["Ga", 0.833, 0.5003, 0.0594], ["Ga", 0.0002, 0.8339, 0.0591], ["Ga", 0.9999, 0.3323, 0.0577], ["N", 0.0, 0.5, 0.0727], ["N", 0.1667, 0.8333, 0.0727], ["N", 0.0, 0.0, 0.0727], ["N", 0.1667, 0.3333, 0.0727], ["N", 0.3333, 0.6667, 0.0727], ["N", 0.3333, 0.1667, 0.0727], ["N", 0.5, 0.5, 0.0727], ["N", 0.6667, 0.8333, 0.0727], ["N", 0.5, 0.0, 0.0727], ["N", 0.6667, 0.3333, 0.0727], ["N", 0.8333, 0.6667, 0.0727], ["N", 0.8333, 0.1667, 0.0727], ["Ga", 0.0, 0.5, 0.1166], ["Ga", 0.1667, 0.8333, 0.1166], ["Ga", 0.0, 0.0, 0.1166], ["Ga", 0.1667, 0.3333, 0.1166], ["Ga", 0.3333, 0.6667, 0.1166], ["Ga", 0.3333, 0.1667, 0.1166], ["Ga", 0.5, 0.5, 0.1166], ["Ga", 0.6667, 0.8333, 0.1166], ["Ga", 0.5, 0.0, 0.1166], ["Ga", 0.6667, 0.3333, 0.1166], ["Ga", 0.8333, 0.6667, 0.1166], ["Ga", 0.8333, 0.1667, 0.1166], ["N", 0.1667, 0.6667, 0.131], ["N", 0.3333, 1.0, 0.131], ["N", 0.1667, 0.1667, 0.131], ["N", 0.3333, 0.5, 0.131], ["N", 0.5, 0.8333, 0.131], ["N", 0.5, 0.3333, 0.131], ["N", 0.6667, 0.6667, 0.131], ["N", 0.8333, 1.0, 0.131], ["N", 0.6667, 0.1667, 0.131], ["N", 0.8333, 0.5, 0.131], ["N", 0.0, 0.8333, 0.131], ["N", 1.0, 0.3333, 0.131], ["Ga", 0.1667, 0.6667, 0.1749], ["Ga", 0.3333, 1.0, 0.1749], ["Ga", 0.1667, 0.1667, 0.1749], ["Ga", 0.3333, 0.5, 0.1749], ["Ga", 0.5, 0.8333, 0.1749], ["Ga", 0.5, 0.3333, 0.1749], ["Ga", 0.6667, 0.6667, 0.1749], ["Ga", 0.8333, 1.0, 0.1749], ["Ga", 0.6667, 0.1667, 0.1749], ["Ga", 0.8333, 0.5, 0.1749], ["Ga", 0.0, 0.8333, 0.1749], ["Ga", 1.0, 0.3333, 0.1749], ["N", 0.0, 0.5, 0.1893], ["N", 0.1667, 0.8333, 0.1893], ["N", 0.0, 0.0, 0.1893], ["N", 0.1667, 0.3333, 0.1893], ["N", 0.3333, 0.6667, 0.1893], ["N", 0.3333, 0.1667, 0.1893], ["N", 0.5, 0.5, 0.1893], ["N", 0.6667, 0.8333, 0.1893], ["N", 0.5, 0.0, 0.1893], ["N", 0.6667, 0.3333, 0.1893], ["N", 0.8333, 0.6667, 0.1893], ["N", 0.8333, 0.1667, 0.1893], ["Ga", 0.0, 0.5, 0.2332], ["Ga", 0.1667, 0.8333, 0.2332], ["Ga", 0.0, 0.0, 0.2332], ["Ga", 0.1667, 0.3333, 0.2332], ["Ga", 0.3333, 0.6667, 0.2332], ["Ga", 0.3333, 0.1667, 0.2332], ["Ga", 0.5, 0.5, 0.2332], ["Ga", 0.6667, 0.8333, 0.2332], ["Ga", 0.5, 0.0, 0.2332], ["Ga", 0.6667, 0.3333, 0.2332], ["Ga", 0.8333, 0.6667, 0.2332], ["Ga", 0.8333, 0.1667, 0.2332], ["N", 0.1667, 0.6667, 0.2476], ["N", 0.3333, 1.0, 0.2476], ["N", 0.1667, 0.1667, 0.2476], ["N", 0.3333, 0.5, 0.2476], ["N", 0.5, 0.8333, 0.2476], ["N", 0.5, 0.3333, 0.2476], ["N", 0.6667, 0.6667, 0.2476], ["N", 0.8333, 1.0, 0.2476], ["N", 0.6667, 0.1667, 0.2476], ["N", 0.8333, 0.5, 0.2476], ["N", 0.0, 0.8333, 0.2476], ["N", 1.0, 0.3333, 0.2476], ["H", 0.3333, 1.0, 0.2705], ["H", 0.1667, 0.1667, 0.2705], ["H", 0.3333, 0.5, 0.2705], ["H", 0.5, 0.8333, 0.2705], ["H", 0.6667, 0.6667, 0.2705], ["H", 0.6667, 0.1667, 0.2705], ["H", 0.8333, 0.5, 0.2705], ["H", 0.0, 0.8333, 0.2705], ["H", 1.0, 0.3333, 0.2705], ["O", 0.176, 0.0563, 0.8267], ["O", 0.138, 0.1286, 0.7726], ["O", 0.9813, 0.9794, 0.959], ["O", 0.6164, 0.795, 0.9594], ["Be", 0.0319, 0.1789, 0.7522], ["Be", 0.9798, 0.1294, 0.9489], ["Be", 0.8129, 0.1282, 0.922], ["Be", 0.6625, 0.6643, 0.6839], ["O", 0.143, 0.595, 0.7516], ["O", 0.3952, 0.1315, 0.7237], ["O", 0.9843, 0.6789, 0.7165], ["Be", 0.9028, 0.8277, 0.9454], ["Hf", 0.1567, 0.6717, 0.6991], ["O", 0.6677, 0.0416, 0.8064], ["O", 0.3321, 0.3236, 0.9117], ["Hf", 0.7826, 0.6871, 0.8852], ["Be", 0.1603, 0.3778, 0.7888], ["Be", 0.2168, 0.1501, 0.8573], ["O", 0.3356, 0.3114, 0.8413], ["O", 0.9749, 0.5118, 0.9594], ["O", 0.141, 0.8127, 0.96], ["O", 0.9275, 0.8321, 0.7542], ["O", 0.8836, 0.3905, 0.7264], ["O", 0.3515, 0.7154, 0.9093], ["O", 0.6261, 0.6401, 0.9138], ["Hf", 0.2135, 0.1478, 0.7004], ["O", 0.6476, 0.8137, 0.6764], ["O", 0.8095, 0.0769, 0.8602], ["O", 0.5262, 0.5866, 0.7658], ["O", 0.5579, 0.3356, 0.8171], ["Be", 0.3703, 0.0359, 0.8817], ["O", 0.6797, 0.974, 0.9087], ["O", 0.1226, 0.3906, 0.8216], ["O", 0.7524, 0.5001, 0.7691], ["O", 0.8617, 0.6108, 0.8528], ["O", 0.3873, 0.0739, 0.795], ["Hf", 0.3618, 0.7327, 0.7634], ["O", 0.368, 0.1633, 0.6693], ["O", 0.5079, 0.5416, 0.6712], ["Hf", 0.3172, 0.2196, 0.7988], ["O", 0.5052, 0.9895, 0.6692], ["O", 0.3124, 0.4013, 0.7858], ["Be", 0.0127, 0.824, 0.7282], ["O", 0.476, 0.3264, 0.7663], ["O", 0.122, 0.4564, 0.7053], ["O", 0.6798, 0.2478, 0.7745], ["O", 0.561, 0.8807, 0.7509], ["Be", 0.7559, 0.3678, 0.7489], ["O", 0.109, 0.2068, 0.8656], ["O", 0.9632, 0.1482, 0.9141], ["O", 0.8349, 0.6811, 0.9614], ["O", 0.3446, 0.7269, 0.9645], ["O", 0.9046, 0.2183, 0.6744], ["Hf", 0.7092, 0.0768, 0.7603], ["O", 0.098, 0.4693, 0.9189], ["Hf", 0.3291, 0.4912, 0.6951], ["O", 0.0032, 0.4742, 0.8614], ["Be", 0.2146, 0.3634, 0.8467], ["O", 0.6337, 0.3476, 0.7218], ["O", 0.6387, 0.0797, 0.7164], ["O", 0.9439, 0.8333, 0.9116], ["O", 0.2406, 0.7585, 0.8457], ["O", 0.709, 0.3863, 0.9614], ["Be", 0.2916, 0.9698, 0.7254], ["O", 0.7858, 0.6428, 0.6668], ["Hf", 0.9772, 0.9515, 0.7932], ["O", 0.6072, 0.4555, 0.8736], ["Hf", 0.5189, 0.8621, 0.7024], ["Be", 0.9518, 0.3969, 0.9343], ["Be", 0.1046, 0.6469, 0.7805], ["O", 0.9707, 0.5042, 0.672], ["Be", 0.0365, 0.463, 0.8267], ["O", 0.3744, 0.9712, 0.9134], ["O", 0.2226, 0.3216, 0.6687], ["O", 0.7651, 0.7887, 0.8003], ["Be", 0.671, 0.7243, 0.8284], ["Hf", 0.1714, 0.6621, 0.9407], ["O", 0.0598, 0.1739, 0.7174], ["Hf", 0.2043, 0.6243, 0.8759], ["Hf", 0.528, 0.4144, 0.9166], ["O", 0.5204, 0.0298, 0.9595], ["O", 0.2505, 0.4701, 0.8735], ["O", 0.1491, 0.9563, 0.7196], ["Hf", 0.7296, 0.6637, 0.7613], ["O", 0.0253, 0.8074, 0.8133], ["O", 0.7033, 0.6296, 0.7166], ["O", 0.8387, 0.1333, 0.9592], ["Be", 0.0516, 0.4352, 0.7402], ["Be", 0.4165, 0.4307, 0.7579], ["O", 0.7986, 0.5264, 0.9135], ["O", 0.6866, 0.3385, 0.6683], ["Be", 0.9629, 0.1253, 0.8516], ["Be", 0.9564, 0.6538, 0.8238], ["Be", 0.8235, 0.5394, 0.9485], ["O", 0.1245, 0.2789, 0.9569], ["O", 0.8727, 0.0593, 0.7605], ["Be", 0.5969, 0.656, 0.9464], ["O", 0.547, 0.5738, 0.8264], ["Be", 0.9818, 0.1428, 0.6872], ["Be", 0.476, 0.294, 0.7333], ["O", 0.4247, 0.0366, 0.8504], ["O", 0.3278, 0.8523, 0.7203], ["Hf", 0.8109, 0.4237, 0.8749], ["O", 0.1264, 0.7361, 0.9046], ["Hf", 0.548, 0.1708, 0.6918], ["O", 0.2351, 0.8002, 0.7833], ["O", 0.0329, 0.0475, 0.671], ["Be", 0.6178, 0.3693, 0.7838], ["O", 0.5442, 0.2375, 0.9208], ["O", 0.8146, 0.2905, 0.9177], ["O", 0.7233, 0.8055, 0.8616], ["Be", 0.6886, 0.2892, 0.9345], ["Be", 0.4488, 0.5666, 0.7988], ["Hf", 0.1544, 0.3186, 0.9073], ["O", 0.364, 0.3576, 0.7226], ["Be", 0.4387, 0.0949, 0.9388], ["Be", 0.7309, 0.9431, 0.8777], ["O", 0.3258, 0.6667, 0.6712], ["Be", 0.7867, 0.0518, 0.8258], ["O", 0.0614, 0.3309, 0.7622], ["O", 0.712, 0.2607, 0.8516], ["Hf", 0.5751, 0.1569, 0.8202], ["Hf", 0.8022, 0.5195, 0.6983], ["Hf", 0.1649, 0.9355, 0.9215], ["O", 0.1659, 0.8007, 0.669], ["Hf", 0.5052, 0.8708, 0.9327], ["Be", 0.5195, 0.4302, 0.8411], ["O", 0.3816, 0.6606, 0.8001], ["O", 0.0072, 0.5615, 0.8069], ["O", 0.9326, 0.0715, 0.8189], ["O", 0.3991, 0.6598, 0.7231], ["O", 0.516, 0.5054, 0.9589], ["O", 0.307, 0.0964, 0.9546], ["Be", 0.9619, 0.3712, 0.6918], ["O", 0.2373, 0.0564, 0.8841], ["Hf", 0.2429, 0.908, 0.8205]]}, "definitions": "The barrier for holes is the channel's valence edge less the insulator's, and that for electrons is the insulator's conduction edge less the channel's. By our own rule, the glass's valence edge passes over one filled level for every 20 anions, which in oxides usually puts it 0.2 to 0.7 eV under the highest, and with nitrogen can put it further. Its conduction edge passes over up to as many empty levels that are spread over fewer than ten atoms.", "run_times": ["r²SCAN and HSE06 on the channel's crystal (4 atoms): 11 s on 16 vCPUs (Intel Xeon).", "melt, quench and vibrations of the glass with PET-MAD, 6 runs (120 atoms): 1,316 to 4,186 s each on 4 vCPUs (AMD EPYC, Intel Xeon).", "r²SCAN relaxation of the glass in the DFT code, 6 runs (120 atoms): 196 to 1,055 s each on 16 vCPUs (AMD EPYC, Intel Xeon).", "levels of the glass in the DFT code, once with HSE06 and twice with dielectric-dependent PBE0, 6 runs (120 atoms): 458 to 954 s each on 16 vCPUs (AMD EPYC, Intel Xeon).", "melt and quench of the insulator on the channel with PET-MAD, 10 runs (304 atoms): 1,325 to 2,072 s each on 16 vCPUs (AMD EPYC, Intel Xeon).", "r²SCAN relaxation of the stack in the DFT code, 10 runs (394 atoms): 424 to 914 s each on 16 vCPUs (AMD EPYC, Intel Xeon)."]}